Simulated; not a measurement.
{"formula": "MgSe", "space_group": "Fm-3m", "property": "point defect", "of": {"defect": "Se vacancy"}, "method": {"name": "HSE06 supercell at one k-point, with the atoms held where r²SCAN left them after a search in PBEsol, and corrected for its size", "program": "VASP 6.6.1, with our DFT code for the band gap and the permittivities, and pydefect 0.10.1 for the correction", "known_error": "Seven anion vacancies' levels were 0.5 eV from measured ones on average."}, "notes": ["Charges from +2 to 0 were calculated, in a supercell of 54 atoms whose images lie 11.6 Å apart. There, at one mean-value k-point, away from Γ, VASP relaxed seven defect structures with PBEsol, and then, with r²SCAN, the best at each charge that the defect held. A relaxation stops, often at its first step in the second functional, once it is predicted to gain under 4 meV more in the first or 8 meV in the second, and that gain is counted. One that runs out of steps may have up to 50 meV left. The size correction (after Kumagai and Oba) uses a static permittivity of 17.2.", "The remaining notes are on the crystal's structure and ground state.", "A real form can lie above another if it is made at high pressure or temperature. DFT can also misrank two forms, as r²SCAN puts rutile above anatase, and hcp Co above bcc.", "The gap in r²SCAN is typically 20 to 30% too narrow, by our tests."], "caution": "Some of these results are doubtful; see the notes after them.", "structure": {"cell": {"a": 5.473}, "sites": [["Mg", "4a", 0, 0, 0], ["Se", "4b", 0.5, 0.5, 0.5]], "relaxed_in": "r²SCAN", "starting_structure": "a measured one from the Crystallography Open Database"}, "values": {"host_band_gap_eV": 2.66, "stable_charges": [2, 1, 0], "further_charges_may_be_stable": true, "transition_levels": [{"charges": "+2/+1", "above_valence_band_eV": 1.87, "below_conduction_band_eV": 0.79}, {"charges": "+1/0", "above_valence_band_eV": 2.12, "below_conduction_band_eV": 0.53}]}, "ground_state": {"method": "r²SCAN", "program": "our DFT code", "energy_above_hull_meV_per_atom": 11, "magnetic_order": "none"}, "notes_on_the_results": {"notes": ["VASP then ran HSE06 on three of the defect's structures and on the perfect cell, with the atoms held. Those are the states that were stable in r²SCAN or might become so, and the hybrid hasn't tested any other charge. The valence-band top is the perfect cell's highest level, moved by r²SCAN's step from its k-point to the true top, and the gap of 2.7 eV is HSE06's by our DFT code.", "As the Fermi level rises through the gap, the defect's charge goes from +2 to +1, then 0. (+2/+1) lies 1.87 eV above the valence-band top and 0.79 eV below the conduction-band bottom. (+1/0) lies 2.12 eV above the valence-band top and 0.53 eV below the conduction-band bottom. No negative state was found to be stable in the gap.", "Counting from the valence-band top, the study from r²SCAN's energies, in the same gap, has (+2/+1) at 1.88 eV; (+1/0) at 2.20 eV.", "At a charge of +2, its 6 nearest Mg (at first 2.74 Å away) move about 0.25 Å outwards. At a charge of +1, with one unpaired electron, its 6 nearest Mg (at first 2.74 Å away) move about 0.1 Å outwards. At a charge of 0, its 6 nearest Mg (at first 2.74 Å away) move about 0.1 Å inwards.", "No run was made at a negative charge, since the search stops where PBEsol shows no level of the defect's own for more electrons, so such a state isn't ruled out.", "HSE06 often makes so wide a gap too narrow, by a few tenths of an eV or, in the widest, by over 2 eV, so levels may lie further from one edge or both than is given, and one just inside the true gap may be missed.", "The remaining notes are on the crystal's structure and ground state.", "The crystal lies 11 meV per atom above another structure of this formula, one from the Materials Project in space group P6_3mc."]}, "run_times": {"this_property": ["Our DFT code, r²SCAN single point (2 atoms, 6×6×6 k-mesh): 4 s on 4 vCPUs (AMD EPYC).", "Our DFT code, HSE06 single point with band energies (2 atoms, 6×6×6 k-mesh, bands at 1 k-point): 6 s on 16 vCPUs (AMD EPYC).", "Our DFT code, r²SCAN single point with band energies (2 atoms, 432 k-points, bands at 4 k-points): 6 s on 4 vCPUs (AMD EPYC).", "Our DFT code, r²SCAN DFPT Γ-point phonons, permittivity and Born charges with their ground state (2 atoms, 6×6×6 k-mesh, further k-points of its own for the field's response): 9 s on 4 vCPUs (Intel Xeon).", "pydefect, finite-size charge corrections, 8 runs: 2 to 3 s each on 4 vCPUs, summing to 19 s.", "Its runs, timed or not, include those on the perfect crystal, and the semilocal search for the defect's structures."]}}